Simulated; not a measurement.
{"formula": "KTl2InF6", "space_group": "P2_1/c", "property": "Bader charges", "method": {"name": "r²SCAN, with Bader's analysis of the density", "program": "our DFT code", "known_error": "In our tests on over 100 crystals, our DFT code's and VASP's mean charges of an element differed by 0.01 e in the median, and by about 0.3 e at most, in perchlorates, where our DFT code's match a calculation with all the electrons."}, "notes": ["A Bader charge is not an oxidation state: in a salt it's usually smaller, and in an alloy it also counts how the atoms share the space.", "Our own script averages the atoms' charges, and gives any maximum of the density on a bond between two like atoms of a non-metal or metalloid to those atoms.", "The values leave out spin–orbit coupling.", "The remaining notes are on the crystal's structure and ground state.", "Without spin–orbit coupling, the gap in r²SCAN of a halide of Tl or Pb is typically about 10% too narrow.", "With spin–orbit coupling a gap in r²SCAN is usually too narrow, so it needn't be nearer the real one than the gap without."], "values": {"mean_charges_e": {"K": 0.89, "Tl": 0.88, "In": 2.17, "F": -0.8}, "mean_basin_volumes_Å3": {"K": 18.8, "Tl": 30.4, "In": 11.1, "F": 16.1}}, "structure": {"cell": {"a": 6.169, "b": 6.676, "c": 10.979, "beta": 124.14}, "sites": [["K", "2a", 0, 0, 0], ["Tl", "4e", 0.2287, 0.042, 0.7382], ["In", "2d", 0.5, 0, 0.5], ["F", "4e", 0.1989, 0.1691, 0.4827], ["F", "4e", 0.2577, 0.751, 0.4423], ["F", "4e", 0.3503, 0.0522, 0.2787]], "relaxed_in": "r²SCAN", "starting_structure": "a calculated one from the Alexandria database"}, "ground_state": {"method": "r²SCAN", "program": "our DFT code", "energy_above_hull_meV_per_atom": 0, "magnetic_order": "none"}, "run_times": {"this_property": ["Our DFT code, r²SCAN single point with Bader charges (20 atoms, 96 k-points): 21 s on 16 vCPUs (Intel Xeon)."]}}